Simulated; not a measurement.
{"formula": "C16H15ClN4O2", "space_group": "P-1", "property": "orbital make-up of the electronic states", "method": {"name": "r²SCAN+rVV10, with Löwdin's projections of the states", "program": "our DFT code", "known_error": "In our tests on 61 crystals, our DFT code and VASP agreed within 0.05 eV on a centre and 1 point on a share nine times in ten, but another choice of orbitals often changes a share by 10 to 60% of itself, and typically moves a centre by 0.1 eV, or by 0.3 for an early metal's d and 0.7 for a metal's p."}, "notes": ["Our DFT code projects the states on free atoms' orbitals, made orthogonal by Löwdin's method, and our own script averages over energy, so counts and shares are approximate.", "A shell's centre is the mean energy of the middle 80% of its filled states, over all its element's atoms, and its marks are the means around their 10% and 90% points. Its count includes its share of the bonds, so a formally empty shell has one too.", "Energies are from the valence-band top, and states are counted down to −12 eV. A shell may have gaps between its marks, so its centre is a mean and needn't be a level. Weight in a distant band can pull a mark far out, and the centre too.", "The shares of the highest filled and the lowest empty state are means over any states that are degenerate with them. Those within 0.3 eV can differ, since a flatter band nearby can outweigh that state.", "The rest of the states lies in shells that aren't named, such as most elements' outer s, or in no orbital, as between the atoms.", "The remaining notes are on the crystal's structure and ground state.", "In a crystal of molecules, the gap in r²SCAN+rVV10 was typically 35 to 45% narrower than by G₀W₀ in our tests."], "caution": "Some of these results are doubtful; see the notes after them.", "structure": {"cell": {"a": 7.937, "b": 8.171, "c": 12.249, "alpha": 79.89, "beta": 79.23, "gamma": 67.27}, "sites": [["C", "2i", 0.0168, 0.2268, 0.2444], ["C", "2i", 0.0142, 0.3936, 0.2088], ["C", "2i", 0.0161, 0.7674, 0.1119], ["C", "2i", 0.0712, 1.0083, 0.6378], ["C", "2i", 0.0944, 0.8269, 0.6591], ["C", "2i", 0.1279, 0.4312, 0.1099], ["C", "2i", 0.1813, 0.0649, 0.5504], ["C", "2i", 0.2257, 0.7079, 0.5877], ["C", "2i", 0.2604, 0.5778, 0.978], ["C", "2i", 0.3125, 0.9474, 0.4801], ["C", "2i", 0.3319, 0.7681, 0.4994], ["C", "2i", 0.3264, 0.3983, 0.9642], ["C", "2i", 0.3221, 0.7032, 0.9039], ["C", "2i", 0.4709, 0.2566, 0.2616], ["C", "2i", 0.4679, 0.5589, 0.1971], ["C", "2i", 0.4743, 0.8598, 0.1341], ["H", "2i", 0.0336, 0.8957, 0.311], ["H", "2i", -0.0551, 0.7455, 0.1946], ["H", "2i", 0.0735, 0.4956, 0.7447], ["H", "2i", 0.1012, 0.8426, 0.1161], ["H", "2i", 0.1081, 0.1214, 0.1944], ["H", "2i", 0.0835, 0.1567, 0.9457], ["H", "2i", 0.2449, 0.5675, 0.6011], ["H", "2i", 0.3972, 0.9947, 0.4123], ["H", "2i", 0.3691, 0.3335, 0.3238], ["H", "2i", 0.3793, 0.9357, 0.0735], ["H", "2i", 0.4302, 0.6755, 0.4438], ["H", "2i", 0.4107, 0.0942, 0.8808], ["H", "2i", 0.4094, 0.1941, 0.2172], ["H", "2i", 0.4154, 0.8468, 0.6995], ["H", "2i", 0.4038, 0.8782, 0.2187], ["O", "2i", 0.271, 0.8645, 0.9088], ["O", "2i", 0.3434, 0.6178, 0.272], ["N", "2i", 0.1325, 0.5969, 0.072], ["N", "2i", 0.2469, 0.3069, 0.0444], ["N", "2i", 0.4569, 0.3307, 0.8771], ["N", "2i", 0.4581, 0.6224, 0.8179], ["Cl", "2i", 0.1538, 0.2896, 0.5296]], "relaxed_in": "r²SCAN+rVV10", "starting_structure": "a measured one from the Crystallography Open Database"}, "values": {"filled_shells": {"C 2p": {"electrons_per_atom": 2.6, "centre_eV": -5.64, "lower_mark_eV": -9.7, "upper_mark_eV": -1.9}, "H 1s": {"electrons_per_atom": 0.7, "centre_eV": -5.94, "lower_mark_eV": -9.6, "upper_mark_eV": -3.6}, "O 2p": {"electrons_per_atom": 4.6, "centre_eV": -3.59, "lower_mark_eV": -6.8, "upper_mark_eV": -1.3}, "N 2p": {"electrons_per_atom": 3.2, "centre_eV": -5.32, "lower_mark_eV": -10.2, "upper_mark_eV": -1.5}, "Cl 3p": {"electrons_per_atom": 5.1, "centre_eV": -3.76, "lower_mark_eV": -7.0, "upper_mark_eV": -2.0}}, "shares_within_0.3_eV_of_the_valence_band_top_percent": {"C 2p": 68, "N 2p": 16, "O 2p": 13, "H 1s": 2, "the rest": 1}, "shares_within_0.3_eV_of_the_conduction_band_bottom_percent": {"C 2p": 77, "N 2p": 14, "O 2p": 4, "H 1s": 1, "the rest": 3}, "shares_of_the_highest_filled_state_percent": {"C 2p": 78, "N 2p": 11, "O 2p": 8, "H 1s": 1, "the rest": 1}, "shares_of_the_lowest_empty_state_percent": {"C 2p": 81, "N 2p": 13, "O 2p": 1, "H 1s": 1, "the rest": 4}}, "ground_state": {"method": "r²SCAN+rVV10", "program": "our DFT code", "energy_above_hull_meV_per_atom": 222, "magnetic_order": "none"}, "notes_on_the_results": {"notes": ["What a shell has below the lowest energy that is counted, as in the 2s bands of N, O and F, is left out, so its count can be short. That limit may run through a band here, so the marks and centres of N 2p may depend on it.", "The remaining notes are on the crystal's structure and ground state.", "Its volume ends 7% smaller than in the measured structure from which it began. The calculation leaves out thermal and zero-point expansion."]}, "run_times": {"this_property": ["Our DFT code, r²SCAN+rVV10 single point with density of states (76 atoms, 48 k-points, 320-point k-mesh for the density of states): 5.0 min on 16 vCPUs (Intel Xeon)."]}}